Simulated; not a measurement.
{"formula": "Mg2CdZnS4", "space_group": "I-42m", "property": "vacancy", "of": {"defect": "Mg vacancy", "charge": 0}, "method": {"name": "r²SCAN supercell, relaxed in a fixed cell", "program": "dft", "known_error": "In 25 pure metals the vacancy's energy was 0.3 eV from the measured one on average and up to 1.1 eV off, and five vacancies other than O's in compounds with a gap were 0.2 to 1.1 eV too low; no alloy or metallic compound was checked, and of magnetic compounds only two oxides, whose O vacancies were 0.3 and 0.9 eV too high."}, "notes": ["It is in a supercell of 64 atoms that repeats every 11.3 Å.", "In the compound the chemical potential of Mg is at most its element's, and wherever it is lower, the vacancy costs less by as much.", "Only the neutral defect was calculated, though in a crystal with a gap a charged one may cost less.", "The remaining notes are on the crystal's structure and ground state.", "The gap in r²SCAN is typically 20 to 30% too narrow, by our tests."], "caution": "Some of these results are doubtful; see the notes after them.", "structure": {"cell": {"a": 5.669, "c": 11.184}, "sites": [["Mg", "4d", 0, 0.5, 0.25], ["Cd", "2a", 0, 0, 0], ["Zn", "2b", 0, 0, 0.5], ["S", "8i", 0.2348, 0.2348, 0.3748]], "relaxed_in": "r²SCAN", "starting_structure": "a calculated one from the Alexandria database"}, "values": {"formation_energy_with_its_atom_put_in_its_element_eV": 6.11, "element_as": "hcp Mg (space group P6_3/mmc)", "change_of_net_moment_muB": 0.0}, "ground_state": {"method": "r²SCAN", "program": "dft", "energy_above_hull_meV_per_atom": 22, "magnetic_order": "none"}, "notes_on_the_results": {"notes": ["With no atom moved, it would take 6.78 eV in a run without spin, and perhaps far less with spin.", "Relaxing moves the nearest atoms: 4 S by 0.02 to 0.83 Å inwards. That counts only the distance from the site, and the whole move is up to 1.34 Å. The distances that shorten by 0.4 Å or more, to under 3.6 Å, are 1 S–S from 3.98 to 2.13 Å, 1 Cd–Zn from 4.01 to 3.55 Å, 1 Mg–Zn from 3.98 to 3.57 Å and 2 S–S from 4.00 to 3.56 Å. One further Zn atom moves by 0.6 Å.", "The crystal's gap in r²SCAN is 2.91 eV, and the vacancy leaves 4.0 electrons in it, about 0.4 eV above the valence band, and 2.0 empty states in it, about 2.6 eV above the valence band.", "A learned potential (PET-OMat) gave DFT its first guess, and found no other low minimum by pushing the atoms around this vacancy. Two further starting structures for DFT had a new bond between two of the vacancy's anions. One of those gave the lowest form. Also relaxed: the same site from its first guess, 0.38 eV higher (its largest move is Cd's 0.06 Å); the same site from a starting structure with bonded anions, 0.41 eV higher (its largest move is S's 0.96 Å, its shortest new contact is S–S at 2.12 Å and its highest filled level lies about 0.5 eV above the valence band)."]}, "run_times": {"this_property": ["The learned potential PET-OMat, relaxations of a supercell with a vacancy (63 atoms, 1 defect position): 35 s on 16 vCPUs (AMD EPYC).", "r²SCAN relaxation in a fixed cell, 5 runs (9 k-points): from 23 s (63 atoms, 5 steps) to 74 s (63 atoms, 10 steps) on 16 vCPUs (AMD EPYC), summing to 3.9 min.", "r²SCAN single point, 11 runs (63 atoms): from 14 s (9 k-points) to 48 s (9 k-points, spin-polarised) on 16 vCPUs (AMD EPYC), summing to 6.5 min.", "r²SCAN single point, 2 runs (8 atoms): 6 s (72 k-points) and 8 s (128 k-points) on 4 vCPUs (AMD EPYC).", "Together these used 2.9 vCPU-hours.", "Its runs, timed or not, include those on the perfect crystal, but not any shared ones behind its element's energy."]}}